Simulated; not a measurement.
{"fragment": "AlCl3", "formula": "AlCl3", "covered_by": "acac*, 5 in the cell, or 2.5 a nm²", "abbreviations": {"acac": "acetylacetonate, C5H7O2"}, "face": "Al₃Sc(111)", "about": "Part of a network of reactions for the thermal atomic layer deposition of Al3Sc on itself. The slab was cut from the crystal at rev-vdW-DF2's lattice (a = 4.094 Å), and is 7.3 Å thick, with its lowest 50% of atoms held and Al and Sc outermost. In rev-vdW-DF2 it had the lowest surface energy of 9 endings of 5 low-index faces that aren't polar, each in its smallest cell, at chemical potentials midway between those of the film's equilibria with its two neighbouring solids. In rev-vdW-DF2's tests of this slab with Cl, CO and an adatom, a finer k-mesh than the energies' moved an energy of adsorption by up to 0.03 eV (2.3%), a wider cell (where the site was the same) by 0.04 eV (2.8%), and more held layers by 0.11 eV (7.6%), where the percentages are of those energies' mean size.", "method": "Plane-wave PAW DFT in our DFT code. rev-vdW-DF2 made the structures and vibrations, from starts that learned potentials proposed, and r²SCAN+rVV10, optB88-vdW and RPBE are single points on those structures. optB88-vdW is close kin to rev-vdW-DF2, so their agreement shows little. RPBE has no dispersion, so it binds large fragments too weakly, to the slab and to each other. A star marks what is adsorbed. Energies are electronic, with no zero-point energy unless they say so. PET-MAD ran with D3 dispersion. The slab is Al84Sc28, with its lowest 56 atoms held, in a cell of 2.03 nm² by 27.5 Å, with a dipole correction. Its k-mesh is 2×2 shifted for structures and 2×2 shifted for energies, which are extrapolated from a Gaussian smearing of 0.2 eV. Each energy had a search for lower electronic states. rev-vdW-DF2's also tested for a magnet, and the other methods have spin only where it found one. In a bond or a structure the slab's atoms are marked (s) and the layer's (l), and z is from the slab's highest atom under the layer alone. Atoms count as bonded within 1.22 times the sum of their covalent radii plus 0.1 Å, and hollows of different stacking aren't told apart. Wavenumbers are with the slab held still, so by the reduced mass the stretch of a bond to one of its atoms is too low, by up to about half where that atom is much the lighter. The layer is held still too, so the stretch of a heavy atom's bond to one of its light atoms can be several times too low. The layer's copies are spectators, and whatever the equation names is added to them. Every structure has that same count, which stay whole on the slab but are arranged anew, and its energy is taken against the layer alone, as its own search arranged it, which needn't be the lowest way. What is added can squeeze the spectators into the rest of a small cell, which can cost more than on a wide face at this coverage. Only a metal atom that is added, bare or in a complex, may bond to spectators, and not if one of its ligands is their like. Any other bond to one counts as another species, and so as another step. Whether such a layer would form, or last at a process's temperature, isn't tested here.", "the_layer_alone_in_rev-vdW-DF2": {"copies_by_their_bonds": {"C to 1 Al; O to 1 Al and 1 Sc (×2)": 3, "C to 1 Al; O to 1 Al and 1 Sc; O to 2 Al and 1 Sc": 1, "O to 1 Al and 1 Sc; O to 1 Sc": 1}}, "known_errors": ["Against 9 binding energies of H, O and small molecules on Ru, Rh and Ir, derived from measurements, the mean absolute error was 0.33 eV (29% of the mean size) in rev-vdW-DF2, 0.49 (43%) in r²SCAN+rVV10, 0.33 (29%) in optB88-vdW and 0.29 (25%) in RPBE. In rev-vdW-DF2, all of them were too strong. RPBE's error is mostly that of NH₃ and two alkanes, which it binds too weakly or not at all. In rev-vdW-DF2, 7 differences between them of over 0.2 eV (0.61 on average) were 25% off, and 100% had the right sign. So rev-vdW-DF2 missed our pass mark (0.2 eV and 25%, with differences under 50% off and 85% right in sign). Trends between faces are barely tested. No measured case had a halogen, a precursor or a large ligand, or was on Mo or a compound.", "In all 26 whole reactions that were checked against tabulated enthalpies (of metal halides, carbonyls and RuO₄), all four methods put the way from the gaseous precursor to the film too far uphill, by a mean 1.6 to 1.9 eV a molecule (47% to 57% of the mean size). Their spread doesn't show this error, and how it's shared among the steps is unknown.", "That check is of clean faces. Among spectators only two values were checked, water's binding among O on Ru and CO's barrier to burning among O on Rh (with 0.44 of a layer, against the measured 0.5), and the mean absolute error was 0.18 eV (20% of the mean size) in rev-vdW-DF2, 0.33 (37%) in r²SCAN+rVV10, 0.18 (21%) in optB88-vdW and 0.27 (30%) in RPBE. These are too few for a pass.", "A lower arrangement may exist. A fragment that is no step's reactant has seldom had such a start.", "Of 161 random states and tops on covered faces, a search twice as long from another seed found one lower by over 0.1 eV for 29 (18%), by 1.12 eV at most, and only a higher one for 25. It found one for 1 of the 2 that had none.", "In 14 random cases with no spin in the narrower cells, VASP's r²SCAN+rVV10 gave the saddles' heights over their two ends within 0.008 eV of this program's on average (1.0% of their mean size), and 0.04 eV at worst."], "search": "The learned potential PET-MAD relaxed 56 starts, and then 80 changes to the lowest. The starts brought the free molecule down onto the layer or into a hole in it, or took its poses from the clean face, so a lower form may lie behind a barrier. Some were set aside, as a spectator broke up (2 starts); it broke up (1 start). Another learned potential relaxed the lowest again. DFT relaxed 5 of the proposed structures.", "reaction": "AlCl3(g) → AlCl3*", "its_energy_eV": {"covered": {"rev-vdW-DF2": -1.91, "r²SCAN+rVV10": -1.89, "optB88-vdW": -2.04, "RPBE": -0.59, "range": "1.45 eV, 90% of their mean size (0.15 eV without RPBE)", "signs": "agree"}, "clean": {"rev-vdW-DF2": -1.8, "r²SCAN+rVV10": -1.85, "optB88-vdW": -1.84, "RPBE": -0.9}}, "rise_from_the_clean_face_eV": {"rev-vdW-DF2": -0.11, "r²SCAN+rVV10": -0.04, "optB88-vdW": -0.21, "RPBE": 0.31, "range": "0.52 eV, 310% of their mean size (0.17 eV without RPBE)", "signs": "differ, but only by RPBE's"}, "entrance": "PET-MAD pressed the molecule through the layer onto the slab and lifted it off in several ways, and DFT relaxed only the highest point of the lowest one or two, with the height of its centre held and springs that keep its bonds from stretching far, which can raise it. A point whose layer then moved by over 0.8 Å is passed over, so the easiest way in may be lower. It lay 6.9 Å from the slab, and at -0.14 eV against the free molecule in rev-vdW-DF2. So no clear barrier over the gas was seen, but the potential may hide one further in. The layer moved by up to 0.3 Å in that relaxation, so a point further in may lie higher.", "in_rev-vdW-DF2": {"bonded": "Al to 1 Al and 1 Sc; Cl to 1 Sc", "bonded_on_the_clean_face": "Al to 2 Al and 1 Sc; Cl to 1 Al and 1 Sc; Cl to 1 Sc", "bonds_to_the_slab_Å": {"Al1–Al(s)": [2.66], "Al1–Sc(s)": [3.11], "Cl4–Sc(s)": [2.64]}, "own_bonds_Å": {"Al1–Cl2": 2.17, "Al1–Cl3": 2.17, "Al1–Cl4": 2.25}, "bader_charge_e": -0.9, "bader_charges_e": {"Al1": 1.59, "Cl2": -0.83, "Cl3": -0.83, "Cl4": -0.83}, "work_function_eV": {"the_layer_alone": 3.25, "with_it": 3.57}, "wavenumbers_cm-1": "41 53 64 70 88 128 134 157 220 340 420 455", "to_the_nearest_spectators_Å": ["Cl3–H(l) 2.65", "Cl3–H(l) 2.87", "Cl2–C(l) 3.43"], "structure_Å": "Al1 0.00 0.00 2.23; Cl2 -0.44 -1.87 3.25; Cl3 -0.77 1.62 3.45; Cl4 2.22 0.33 2.41; Sc(s) 1.87 0.47 -0.21; Al(s) -0.84 -0.42 -0.26; H(l) -2.75 3.24 2.75; H(l) -3.50 0.80 3.82; C(l) -0.28 -5.28 3.52"}, "notes": ["Some of the clean face's values are from a cell of another width."], "run_times": ["a search for a fragment's layers with the learned potential PET-MAD (252 atoms): 11,792 s on 16 vCPUs (AMD EPYC).", "anneals by molecular dynamics, and relaxations with a learned potential, and not DFT (182 atoms): 120 s on one shared H100.", "relaxations with a learned potential, and not DFT, 2 runs (182 to 186 atoms): 3 s each on one shared H100.", "rev-vdW-DF2 relaxation of a slab in our DFT code, 10 runs (182 to 186 atoms): 227 to 1,767 s each on 16 vCPUs (AMD EPYC, Intel Xeon).", "rev-vdW-DF2 single point on a slab in our DFT code, with a search for lower electronic states, 6 runs (182 to 186 atoms): 51 to 481 s each on 16 vCPUs (AMD EPYC, Intel Xeon).", "a search for a fragment's poses with the learned potential PET-MAD (116 atoms): 806 s on 16 vCPUs (Intel Xeon).", "a search for a fragment's poses among spectators with the learned potential PET-MAD (186 atoms): 1,934 s on 16 vCPUs (Intel Xeon).", "r²SCAN+rVV10 single point on a slab in our DFT code, with a search for lower electronic states, 4 runs (182 to 186 atoms): 162 to 437 s each on 16 vCPUs (AMD EPYC, Intel Xeon).", "optB88-vdW single point on a slab in our DFT code, with a search for lower electronic states, 4 runs (182 to 186 atoms): 82 to 201 s each on 16 vCPUs (AMD EPYC, Intel Xeon).", "RPBE single point on a slab in our DFT code, with a search for lower electronic states, 4 runs (182 to 186 atoms): 38 to 162 s each on 16 vCPUs (AMD EPYC, Intel Xeon).", "rev-vdW-DF2 force constants of an adsorbate by finite differences in our DFT code (186 atoms): 1,234 s on 16 vCPUs (Intel Xeon).", "rev-vdW-DF2 relaxation with a molecule's height held in our DFT code, with the learned potential PET-MAD choosing the steps, 2 runs (186 atoms): 227 to 343 s each on 16 vCPUs (Intel Xeon)."]}